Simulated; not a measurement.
{"formula": "K3Ac2ScS6", "space_group": "C2/m", "property": "Bader charges", "method": {"name": "r²SCAN+rVV10, with Bader's analysis of the density", "program": "our DFT code", "known_error": "In our tests on over 100 crystals, our DFT code's and VASP's mean charges of an element differed by 0.01 e in the median, and by about 0.3 e at most, in perchlorates, where our DFT code's match a calculation with all the electrons."}, "notes": ["A Bader charge is not an oxidation state: in a salt it's usually smaller, and in an alloy it also counts how the atoms share the space.", "Our own script averages the atoms' charges, and gives any maximum of the density on a bond between two like atoms of a non-metal or metalloid to those atoms.", "The values leave out spin–orbit coupling.", "The remaining notes are on the crystal's structure and ground state.", "The gap in r²SCAN+rVV10 is typically 20 to 30% too narrow, by our tests."], "values": {"mean_charges_e": {"K": 0.81, "Sc": 1.91, "Ac": 2.05, "S": -1.41}, "mean_basin_volumes_Å3": {"K": 21.6, "Sc": 10.8, "Ac": 24.8, "S": 35.3}}, "structure": {"cell": {"a": 7.307, "b": 12.66, "c": 7.684, "beta": 108.58}, "sites": [["K", "2a", 0, 0, 0], ["K", "4g", 0, 0.3327, 0], ["Sc", "2d", 0, 0.5, 0.5], ["Ac", "4h", 0, 0.1665, 0.5], ["S", "4i", 0.2679, 0, 0.7072], ["S", "8j", 0.2209, 0.3488, 0.7089]], "relaxed_in": "r²SCAN+rVV10", "starting_structure": "a calculated one from the Alexandria database"}, "ground_state": {"method": "r²SCAN+rVV10", "program": "our DFT code", "energy_above_hull_meV_per_atom": 43, "magnetic_order": "none"}, "run_times": {"this_property": ["Our DFT code, r²SCAN+rVV10 single point with Bader charges (12 atoms, 5×5×5 k-mesh): 19 s on 16 vCPUs (Intel Xeon)."]}}